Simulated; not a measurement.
{"formula": "UTeSe", "space_group": "Pnma", "property": "surface energy and work function", "of": {"face": "(1 0 1)", "termination": "Te, with U at 0.13 Å beneath it as cut"}, "method": {"name": "r²SCAN+rVV10 on a slab", "program": "dft", "known_error": "In our r²SCAN tests on four faces of Fe and Ni, work functions were 0.25 to 1.0 eV too low, and Fe's mean surface energy matched measurement; other magnets' are untested."}, "notes": ["The slab was started in the crystal's magnetic order, and no other was tried at the face.", "Its f electrons can settle in other orbitals than the crystal's, which isn't checked directly. In our tests that moved a metal's surface energy by about 0.1 J/m², and made an oxide's far too high.", "The surface stress is rough: in our test on one face of a metal, it went from 0.8 to 1.9 N/m with the mesh and the thickness.", "The moments are sizes, for each element's outermost atoms, however deep those lie. Each is within a sphere whose radius is about 0.4 of its atom's shortest bond, so a change in that bond at the face changes the value by that alone.", "The cut breaks 11.4 U–Te (3.28 to 3.30 Å) and 3.8 U–Se (3.00 Å) bonds per nm², for the two new faces together.", "The slab is bare and stoichiometric. A learned potential (PET-OMat) chose its cut and starting positions, from which r²SCAN+rVV10 relaxed it. A reconstruction may have been missed, and no other thickness was tried.", "The values leave out spin–orbit coupling.", "The remaining notes are on the crystal's structure and ground state.", "A partly filled 5f shell has several states in r²SCAN, and a calculation can end in one that is up to 0.1 eV per atom above the lowest, with another gap and another ranking of the magnetic orders. In our tests, r²SCAN's volumes for metals with moments on uranium ran from 4% too small to 7% too large.", "DFT can miss strong correlation in the 5f bands of uranium, so the real states at the Fermi level may be quite different.", "r²SCAN+rVV10 can give a metal moments that are too large, or that the real one lacks, and can choose the wrong order."], "caution": "Some of these results are doubtful; see the notes after them.", "structure": {"cell": {"a": 7.878, "b": 4.335, "c": 9.234}, "sites": [["U", "4c", 0.2222, 0.25, 0.129], ["Te", "4c", 0.4684, 0.25, 0.8399], ["Se", "4c", 0.3562, 0.25, 0.4307]], "relaxed_in": "r²SCAN+rVV10", "starting_structure": "a calculated one from the Materials Project", "slab": {"atoms": 24, "thickness_A": 12.0, "surface_cell": {"a": 4.33, "b": 12.1, "gamma": 90.0}}}, "values": {"surface_energy_J_per_m2": 0.75, "work_function_eV": 5.0, "tensile_surface_stress_averaged_over_directions_N_per_m": 0.7, "outer_atoms_move_out_from_slab_middle_A": {"Te": 0.23}, "moment_within_spheres_of_topmost_atoms_μB": {"U": 2.09}, "their_moment_within_spheres_in_the_crystal_μB": {"U": 2.2}}, "ground_state": {"method": "r²SCAN+rVV10", "program": "dft", "energy_above_hull_meV_per_atom": 0, "magnetic_order": "antiferromagnetic", "kind_of_order_is_decided_in_this_method": false}, "notes_on_the_results": {"notes": ["Those differ slightly, which adds to the error of any difference between the runs, and can by itself fail a check.", "The final run leaves forces of up to 0.38 eV/Å, so the slab isn't fully relaxed.", "The remaining notes are on the crystal's structure and ground state.", "Learned potentials relaxed some other structures of this formula and put them higher, and DFT didn't calculate them, so one may still be lower.", "The ground state's moments on uranium are the spins alone, without the orbital moments that spin–orbit coupling brings. The real moments on uranium, and their order, may be quite different, and in many such metals they vanish.", "The magnetic order is undecided, since the lowest states are too close to rank with confidence.", "In its magnetic order, a distortion strains the crystal by up to 0.3% and shifts atoms by up to 0.02 Å, which is averaged out in the structure that is given."]}, "run_times": {"this_property": ["The learned potential PET-OMat, first guess at the structure, which DFT may not use (24 atoms): 9 s on 4 vCPUs (AMD EPYC).", "The learned potential PET-OMat, screening and relaxations of candidate slabs, 4 runs (at most 96 atoms): from 30 s (1 face) to 5.1 min (12 faces) on 16 vCPUs, summing to 8.9 min.", "r²SCAN+rVV10 relaxation in a fixed cell (24 atoms, 27 k-points, spin-polarised, cell with vacuum, 5 steps): 31 min on 16 vCPUs (AMD EPYC).", "r²SCAN+rVV10 relaxation in a fixed cell, 2 runs (48 atoms, spin-polarised, cell with vacuum): 2.6 h (18 k-points, 7 steps) and 4.4 h (27 k-points, 6 steps) on 32 vCPUs.", "r²SCAN+rVV10 single point, 2 runs (spin-polarised, cell with vacuum): 24 min (48 atoms, 39 k-points) and 33 min (24 atoms, 65 k-points) on 32 vCPUs.", "r²SCAN+rVV10 single point, 2 runs (24 atoms, spin-polarised): 3.1 min (351 k-points) and 3.1 min (390 k-points) on 16 vCPUs (AMD EPYC).", "r²SCAN+rVV10 relaxation in a fixed cell, with its SCF unconverged, 3 runs (48 atoms, spin-polarised, cell with vacuum): from 24 min (18 k-points) to 2.5 h (27 k-points, 4 steps) on 16 vCPUs (AMD EPYC), summing to 3.3 h.", "r²SCAN+rVV10 relaxation in a fixed cell, unfinished (48 atoms, 18 k-points, spin-polarised, cell with vacuum): 5.0 h on 32 vCPUs (AMD EPYC).", "r²SCAN+rVV10 single point, with its SCF unconverged, 2 runs (48 atoms, 52 k-points, spin-polarised, cell with vacuum): 40 to 92 min each on 32 vCPUs (AMD EPYC).", "r²SCAN+rVV10 single point, out of memory (48 atoms, 52 k-points, spin-polarised, cell with vacuum): 5 s on 32 vCPUs (AMD EPYC).", "Together these used 552 vCPU-hours.", "These runs were for 4 cuts of its faces together."]}}